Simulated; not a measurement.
{"material": "amorphous SiO₂/largely crystalline HfO₂ with an oxide layer of 75% B and 25% Ga", "family": "dipole layers between amorphous silica and largely crystalline hafnia", "design": {"dopant": "B", "codopant": "Ga", "share": 25}, "added_cations_1e14_per_cm2": {"B": 5.44, "Ga": 1.81}, "method": "Learned potentials made this structure. NEP89 quenched the two films, and PET-MAD relaxed them, and then, with every mass set to 25 u, melted the middle of the stack at 5000 K, held it at 3200 K for 4.5 ps, cooled it to 1400 K in 9 ps and then to 100 K, and relaxed it. r²SCAN at 500 eV (PAW, Γ point, dipole correction) then relaxed it for up to 12 steps, towards 0.12 eV/Å. Atoms tagged 0 stayed where the potentials put them, and those tagged 2 moved as one body. The undoped stacks' and crystalline oxides' values were calculated beforehand in the DFT code, with the same PAW files. A threshold shift is the vacuum step of a blank, which is the same stack with a layer of HfO₂, less this stack's.", "check_against_measurements": "This method missed its check: for six elements, differences between mean shifts were 0.32 V off, where 0.25 was allowed and predicting no change gives 0.44. That supports a large change's direction, and not its size. The other quantities are unchecked. No measured shift was compared for B. No measured shift was compared for Ga.", "limits": "There is no silicon channel, gate metal or fixed charge, and the layer was put at the interface by hand. The potentials have no explicit long-range electrostatics. PET-MAD's energies favour large dipoles more than r²SCAN's do, so it probably exaggerates differences between layers. The slab's free faces can set its gap. The melt's height is fixed by an assumed volume for each oxide, which the added thickness mostly repeats.", "note": "This is one small glass. Its step scatters from glass to glass by 0.6 to 1.2 V, depending on the layer, so only the mean of many is a prediction. A state's shares are as the DFT code divides it among the atoms, and another division would give other shares.", "zero_of_the_shifts": "The blank only adds HfO₂ to HfO₂, which should shift nothing, yet its vacuum step lies 0.26 ± 0.05 V from that of the stack with no layer, for an unknown cause. So the zero of these shifts is unsure by about that much, and those from the blank were mostly more negative than the measured ones.", "threshold_shift_of_all_cells_V": {"mean": 0.026, "standard_error": 0.08, "cells": 128, "mean_from_the_stack_with_no_layer": 0.29}, "r2SCAN": {"vacuum_step_hafnia_less_silica_eV": -0.365, "slab_gap_eV": 4.088, "highest_filled_state_shares": {"O": 0.94, "Si": 0.0, "Hf": 0.05, "B": 0.0, "Ga": 0.0}, "lowest_empty_state_shares": {"O": 0.38, "Si": 0.01, "Hf": 0.61, "B": 0.01, "Ga": 0.0}, "threshold_shift_V": -1.558, "largest_force_left_eV_per_angstrom": 0.108, "dopants": {"B": {"effective_coordination_number": 2.85, "oxygen_bond_angstrom": 1.365, "share_of_its_oxygens_on_Si": 0.41, "share_of_its_oxygens_on_Hf": 0.53}, "Ga": {"effective_coordination_number": 4.23, "oxygen_bond_angstrom": 1.886, "share_of_its_oxygens_on_Si": 0.0, "share_of_its_oxygens_on_Hf": 0.89}}, "Si_O_Si_bridges": 42, "oxygens_on_one_Si": 12, "O_O_bonds": 0}, "structure_from_the_learned_potentials": {"cell_angstrom": [10.5, 10.5, 29.0], "elements": "O O O O O Si O Si O O O O Si O Si O Si O Si O O O O Si O Si Si Si O Si O O O Si O Si Si O Si Si O O Si O O Si O Si O O O O O O O Si Si O O O O Si O O O O O O Si O O Si O O O O Hf O Hf Hf Hf Hf O O O O O O O Hf O O O O O O Hf O Hf Hf O O O O O O Hf O O O O Hf O Hf O O O Hf O Hf O O O O Hf O O O O O Hf Hf Hf O O Hf Hf O O Hf O Hf Hf Hf O B O O B B O B O O O B O O O B O O Ga Ga", "tags": "11101000101010011001111111101001000111111101001000110011101000000100001011211122222121222121112122121111212211212121222222112212221211111211211211111111111111111111", "positions_angstrom": [[3.368, 2.332, 9.71], [2.797, 7.776, 10.188], [7.032, 7.784, 12.295], [7.817, 4.798, 8.224], [7.41, 9.864, 14.419], [1.522, 1.25, 6.473], [5.402, 3.393, 7.967], [4.64, 0.647, 6.604], [3.888, 8.702, 12.442], [2.52, 8.545, 5.653], [4.608, 4.774, 9.912], [1.077, 5.396, 6.953], [4.07, 0.861, 9.58], [9.558, 6.74, 8.185], [8.636, 4.002, 7.067], [9.474, 0.983, 9.616], [4.106, 7.727, 11.178], [3.071, 0.876, 6.359], [10.462, 2.067, 8.826], [4.874, 3.876, 12.405], [4.394, 4.498, 15.3], [7.635, 6.857, 9.907], [5.422, 8.216, 10.359], [9.55, 5.44, 11.838], [9.466, 8.526, 13.225], [0.139, 8.255, 12.136], [3.507, 0.997, 12.474], [1.106, 8.886, 6.37], [10.425, 6.744, 11.617], [4.436, 5.568, 5.972], [0.708, 10.421, 5.91], [8.808, 0.37, 12.258], [4.964, 9.688, 5.97], [10.241, 6.297, 6.765], [1.336, 2.779, 5.867], [9.939, 1.091, 15.939], [4.049, 4.808, 11.41], [7.836, 9.443, 10.317], [2.172, 2.9, 10.703], [9.144, 10.341, 10.735], [4.23, 6.313, 11.909], [9.231, 4.906, 10.37], [2.011, 4.146, 6.5], [10.44, 9.328, 10.927], [1.316, 8.785, 7.997], [4.153, 4.334, 8.451], [9.961, 10.45, 14.701], [5.995, 3.208, 6.442], [0.04, 7.7, 5.987], [4.352, 5.691, 7.592], [0.717, 2.857, 10.03], [1.575, 8.221, 12.862], [7.597, 3.036, 6.337], [9.241, 5.176, 6.098], [2.891, 10.265, 9.454], [8.793, 9.977, 13.633], [7.0, 8.103, 10.697], [9.753, 3.099, 7.808], [4.346, 1.444, 13.766], [5.626, 4.54, 5.578], [3.855, 8.33, 7.892], [4.02, 8.399, 6.262], [4.667, 7.1, 5.526], [5.421, 1.825, 5.838], [1.115, 1.322, 8.018], [4.514, 0.672, 11.175], [2.792, 3.655, 7.853], [5.012, 0.698, 8.188], [2.661, 8.774, 8.914], [3.067, 4.83, 5.458], [2.476, 4.422, 11.177], [8.626, 5.834, 9.153], [0.788, 1.917, 15.794], [3.67, 2.819, 16.781], [2.3, 2.072, 23.541], [2.351, 2.048, 12.038], [4.194, 9.466, 19.443], [6.157, 8.545, 19.506], [7.55, 8.47, 23.114], [2.298, 5.883, 22.019], [0.55, 8.471, 23.117], [0.55, 3.219, 23.116], [7.55, 6.996, 21.726], [9.302, 0.507, 19.95], [0.549, 9.721, 21.532], [8.744, 4.819, 15.166], [0.55, 1.748, 21.726], [5.801, 7.324, 23.54], [0.55, 4.471, 21.534], [5.282, 3.109, 14.169], [9.298, 9.764, 23.487], [2.253, 9.938, 15.887], [2.242, 5.531, 19.845], [7.394, 2.012, 18.691], [9.299, 2.072, 23.54], [5.01, 3.261, 19.04], [4.051, 8.469, 23.117], [7.549, 1.747, 21.726], [6.38, 8.894, 15.886], [5.799, 5.883, 22.018], [0.594, 5.556, 17.866], [2.444, 10.381, 13.017], [5.928, 5.8, 19.897], [8.762, 8.6, 19.037], [2.299, 7.323, 23.542], [7.769, 5.194, 17.863], [5.799, 0.634, 22.016], [9.3, 7.322, 23.542], [5.668, 0.514, 19.854], [3.605, 7.654, 18.85], [4.048, 4.469, 21.535], [2.118, 6.73, 17.872], [7.549, 9.72, 21.53], [4.207, 4.949, 19.444], [4.048, 9.719, 21.533], [6.97, 7.435, 17.109], [2.297, 9.764, 23.49], [2.299, 0.634, 22.017], [0.55, 6.997, 21.727], [9.3, 0.635, 22.015], [5.8, 2.074, 23.541], [5.799, 4.515, 23.492], [3.558, 5.136, 17.447], [9.115, 5.836, 19.96], [7.55, 3.219, 23.117], [4.05, 1.747, 21.727], [7.264, 2.825, 14.075], [4.049, 6.996, 21.73], [7.547, 4.47, 21.533], [2.297, 4.514, 23.493], [7.508, 7.067, 19.097], [9.3, 5.884, 22.017], [7.542, 10.19, 19.273], [1.28, 1.291, 18.433], [6.217, 2.313, 16.052], [2.361, 1.284, 16.892], [5.551, 1.685, 17.945], [9.299, 4.513, 23.49], [9.757, 3.329, 19.349], [0.486, 10.155, 19.264], [5.8, 9.765, 23.49], [7.945, 3.834, 19.356], [0.321, 8.78, 16.212], [4.05, 3.219, 23.118], [2.238, 7.655, 15.977], [2.636, 9.086, 12.798], [7.062, 7.098, 14.602], [9.998, 10.444, 17.136], [7.418, 2.342, 15.348], [3.057, 8.802, 15.857], [8.235, 5.827, 12.938], [8.955, 4.872, 13.897], [6.679, 10.252, 17.331], [4.397, 8.783, 15.715], [9.919, 4.378, 13.02], [3.855, 4.172, 16.485], [0.947, 8.48, 18.103], [8.582, 1.918, 15.893], [2.367, 10.249, 19.995], [7.394, 6.982, 13.326], [9.522, 7.439, 16.027], [3.994, 0.321, 17.849], [8.168, 6.188, 16.261], [0.281, 4.832, 19.51]]}, "structure_after_r2SCAN": {"cell_angstrom": [10.5, 10.5, 29.0], "elements": "O O O O O Si O Si O O O O Si O Si O Si O Si O O O O Si O Si Si Si O Si O O O Si O Si Si O Si Si O O Si O O Si O Si O O O O O O O Si Si O O O O Si O O O O O O Si O O Si O O O O Hf O Hf Hf Hf Hf O O O O O O O Hf O O O O O O Hf O Hf Hf O O O O O O Hf O O O O Hf O Hf O O O Hf O Hf O O O O Hf O O O O O Hf Hf Hf O O Hf Hf O O Hf O Hf Hf Hf O B O O B B O B O O O B O O O B O O Ga Ga", "tags": "11101000101010011001111111101001000111111101001000110011101000000100001011211122222121222121112122121111212211212121222222112212221211111211211211111111111111111111", "positions_angstrom": [[3.345, 2.315, 9.699], [2.807, 7.738, 10.149], [7.075, 7.846, 12.282], [7.817, 4.798, 8.224], [7.766, 10.172, 14.335], [1.522, 1.25, 6.473], [5.402, 3.393, 7.967], [4.64, 0.647, 6.604], [3.995, 8.763, 12.309], [2.52, 8.545, 5.653], [4.594, 4.774, 9.908], [1.077, 5.396, 6.953], [4.1, 0.87, 9.61], [9.558, 6.74, 8.185], [8.636, 4.002, 7.067], [9.417, 0.981, 9.469], [4.139, 7.711, 11.112], [3.071, 0.876, 6.359], [10.462, 2.067, 8.826], [4.855, 3.89, 12.391], [5.06, 5.105, 15.081], [7.668, 6.856, 9.926], [5.466, 8.169, 10.29], [9.706, 5.533, 11.768], [9.576, 8.66, 13.039], [0.262, 8.351, 11.978], [3.691, 1.136, 12.557], [1.106, 8.886, 6.37], [10.583, 6.827, 11.486], [4.436, 5.568, 5.972], [0.708, 10.421, 5.91], [9.022, 0.519, 12.105], [4.964, 9.688, 5.97], [10.241, 6.297, 6.765], [1.336, 2.779, 5.867], [10.433, 1.386, 15.578], [4.028, 4.814, 11.409], [7.872, 9.457, 10.3], [2.179, 2.873, 10.731], [9.196, 10.364, 10.62], [4.2, 6.325, 11.892], [9.314, 4.942, 10.339], [2.011, 4.146, 6.5], [10.524, 9.379, 10.734], [1.316, 8.785, 7.997], [4.153, 4.334, 8.451], [10.392, 10.614, 14.441], [5.995, 3.208, 6.442], [0.04, 7.7, 5.987], [4.352, 5.691, 7.592], [0.708, 2.779, 10.082], [1.672, 8.416, 12.728], [7.597, 3.036, 6.337], [9.241, 5.176, 6.098], [2.943, 10.239, 9.509], [9.111, 10.17, 13.499], [7.032, 8.121, 10.686], [9.753, 3.099, 7.808], [4.513, 1.663, 13.834], [5.626, 4.54, 5.578], [3.855, 8.33, 7.892], [4.02, 8.399, 6.262], [4.667, 7.1, 5.526], [5.421, 1.825, 5.838], [1.115, 1.322, 8.018], [4.612, 0.77, 11.191], [2.792, 3.655, 7.853], [5.012, 0.698, 8.188], [2.661, 8.774, 8.914], [3.067, 4.83, 5.458], [2.457, 4.416, 11.15], [8.626, 5.834, 9.153], [1.296, 2.181, 15.398], [4.23, 3.334, 16.319], [2.918, 2.648, 23.335], [2.437, 2.056, 12.076], [4.788, 9.994, 19.239], [6.771, 9.079, 19.397], [8.167, 9.045, 22.908], [2.916, 6.459, 21.812], [1.167, 9.046, 22.91], [1.167, 3.795, 22.91], [8.167, 7.572, 21.52], [9.928, 1.037, 19.75], [1.166, 10.297, 21.326], [9.071, 5.062, 15.124], [1.168, 2.324, 21.52], [6.418, 7.9, 23.334], [1.168, 5.047, 21.327], [5.526, 3.363, 14.186], [9.915, 10.339, 23.281], [2.72, 10.311, 15.843], [2.937, 6.144, 19.667], [8.015, 2.418, 18.429], [9.916, 2.648, 23.334], [5.749, 3.824, 18.763], [4.668, 9.045, 22.911], [8.166, 2.323, 21.52], [6.797, 9.264, 15.834], [6.416, 6.459, 21.812], [1.255, 5.868, 17.728], [2.738, 10.455, 13.168], [6.534, 6.336, 19.708], [9.374, 9.155, 18.825], [2.916, 7.899, 23.336], [8.322, 5.632, 17.763], [6.416, 1.21, 21.809], [9.917, 7.898, 23.335], [6.239, 1.067, 19.644], [4.235, 8.207, 18.552], [4.665, 5.045, 21.329], [2.671, 7.187, 17.767], [8.166, 10.296, 21.324], [4.846, 5.48, 19.237], [4.665, 10.295, 21.327], [7.522, 7.878, 17.032], [2.914, 10.34, 23.284], [2.916, 1.21, 21.81], [1.167, 7.573, 21.521], [9.917, 1.21, 21.809], [6.417, 2.649, 23.335], [6.416, 5.091, 23.286], [4.139, 5.601, 17.251], [9.767, 6.459, 19.763], [8.167, 3.795, 22.91], [4.667, 2.323, 21.521], [7.513, 3.208, 13.768], [4.666, 7.572, 21.524], [8.164, 5.046, 21.327], [2.914, 5.09, 23.287], [8.137, 7.601, 18.976], [9.917, 6.46, 21.811], [8.152, 10.719, 19.1], [1.819, 1.742, 18.097], [6.766, 2.611, 15.827], [2.902, 1.734, 16.571], [6.138, 2.13, 17.746], [9.916, 5.088, 23.283], [10.184, 3.815, 19.325], [1.068, 10.635, 19.059], [6.417, 10.341, 23.283], [8.363, 4.247, 19.205], [0.782, 9.114, 16.083], [4.667, 3.795, 22.911], [2.697, 8.033, 15.808], [2.795, 9.199, 12.741], [7.464, 7.359, 14.589], [10.459, 10.856, 16.87], [7.869, 2.671, 14.981], [3.511, 9.184, 15.734], [8.443, 5.978, 12.884], [9.196, 5.024, 13.845], [7.149, 10.675, 17.191], [4.844, 9.169, 15.575], [10.126, 4.503, 12.95], [4.449, 4.736, 16.224], [1.443, 8.873, 17.972], [9.095, 2.218, 15.329], [2.958, 10.775, 19.756], [7.634, 7.143, 13.296], [10.029, 7.732, 15.868], [4.532, 0.866, 17.627], [8.612, 6.555, 16.127], [0.744, 5.28, 19.342]]}, "run_times": ["melt and quench of 2 cells with the learned potential PET-MAD, 64 runs (164 atoms): 2,203 to 5,410 s each on 4 vCPUs (AMD EPYC, Intel Xeon).", "r²SCAN relaxation, 128 runs (164 atoms): 99 to 746 s each on 16 vCPUs (AMD EPYC, Intel Xeon).", "HSE06 single point, 4 runs (164 atoms): 382 to 985 s each on 16 vCPUs (AMD EPYC, Intel Xeon)."]}